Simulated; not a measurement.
{"formula": "Rb3VF6", "space_group": "C2/m", "property": "surface energy and band edges", "of": {"face": "(3 1 -1)", "termination": "F, with F at 0.64 Å beneath it as cut"}, "method": {"name": "r²SCAN+U (U = 1 eV on V) on a slab", "program": "dft"}, "notes": ["The cut isn't flat, but goes round some atoms.", "The cut breaks 23.6 Rb–F (2.68 to 3.40 Å) bonds per nm², for the two new faces together.", "In the slab's middle, the orbitals that have a U started from the crystal's own filling. Near its faces they went on from a thinner slab's, which had started from that too. The free atoms were slightly shaken. The outer ions' other fillings weren't searched, and one may lie lower.", "The slab is bare and stoichiometric. A learned potential (PET-OMat) chose its cut and starting positions, from which r²SCAN+U relaxed it, with its middle held.", "The remaining notes are on the crystal's structure and ground state.", "In our tests on five chlorides and bromides, the gap in r²SCAN with a U was up to 1.5 eV too narrow. We have tested no fluoride, whose gap may be several eV too narrow.", "r²SCAN+U can choose the wrong magnetic order, or give one to a crystal that really has none.", "With a U, an order of the d orbitals can distort a crystal far more than it really does."], "caution": "Some of these results are doubtful; see the notes after them.", "values": {"surface_energy_J_per_m2": null, "ionisation_energy_eV": null, "electron_affinity_eV": null}, "structure": {"cell": {"a": 10.83, "b": 6.266, "c": 6.544, "beta": 123.47}, "sites": [["Rb", "2a", 0, 0, 0], ["Rb", "4i", 0.2405, 0, 0.732], ["V", "2d", 0, 0.5, 0.5], ["F", "4i", 0.2973, 0, 0.2128], ["F", "8j", 0.0514, 0.2805, 0.3477]], "relaxed_in": "r²SCAN+U (U = 1 eV on V)", "starting_structure": "a calculated one from the Materials Cloud three-dimensional crystals database, as copied in the data set Massive Atomic Diversity", "slab": {"atoms": 60, "thickness_A": 18.8, "surface_cell": {"a": 6.55, "b": 9.06, "gamma": 93.5}}}, "ground_state": {"method": "r²SCAN+U", "program": "dft", "energy_above_hull_meV_per_atom": 0, "magnetic_order": "ferromagnetic", "kind_of_order_is_decided_in_this_method": false}, "notes_on_the_results": {"notes": ["The slab, or the cell that it's set against, may not have kept the crystal's state of spins and orbitals. More than 3.5 Å below the face, neighbouring atoms move 0.5 Å against each other as the slab relaxes, so it may no longer be a piece of this crystal. So its figures are unreliable, and none is given as a value.", "The remaining notes are on the crystal's structure and ground state.", "The crystal's relaxation moved far from the starting structure.", "The crystal's relaxation began in space group Fm-3m with 10 atoms in the primitive cell, and didn't keep that symmetry.", "The magnetic order is undecided, since the lowest states are too close to rank with confidence."], "on_the_method": {"known_error": "None applies, since it gives no value."}}, "run_times": {"this_property": ["The learned potential PET-OMat, first guess at the structure, which DFT may not use (10 atoms): 11 s on 4 vCPUs (AMD EPYC).", "The learned potential PET-OMat, screening and relaxations of candidate slabs, 3 runs (at most 96 atoms): from 1.9 min (1 face) to 8.2 min (12 faces) on 16 vCPUs (AMD EPYC), summing to 12 min.", "r²SCAN+U relaxation in a fixed cell, 9 runs (spin-polarised): from 23 s (10 atoms, 96 k-points, 5 steps) to 6.3 min (60 atoms, 6 k-points, cell with vacuum, 12 steps) on 16 vCPUs (AMD EPYC), summing to 24 min.", "r²SCAN+U single point (10 atoms, 96 k-points, spin-polarised): 30 s on 4 vCPUs (AMD EPYC).", "r²SCAN+U single point, 8 runs (spin-polarised): from 11 s (20 atoms, 40 k-points) to 81 s (60 atoms, 12 k-points, cell with vacuum) on 16 vCPUs (AMD EPYC), summing to 6.3 min.", "r²SCAN+U single point with band energies, 3 runs (60 atoms, bands at 17 k-points, spin-polarised, cell with vacuum): from 2.4 min (12 k-points) to 3.1 min (8 k-points) on 16 vCPUs (AMD EPYC), summing to 8.2 min.", "r²SCAN+U single point with band energies (10 atoms, 48 k-points, bands at 1 k-point, spin-polarised): 16 s on 4 vCPUs (AMD EPYC).", "HSE06 single point with band energies (10 atoms, 48 k-points, bands at 1 k-point, spin-polarised): 27 s on 16 vCPUs (AMD EPYC).", "Together these used 14 vCPU-hours.", "These runs were for 3 cuts of its faces together."]}}